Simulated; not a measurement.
{"formula": "Fe5Co3", "space_group": "Im-3m", "property": "orbital make-up of the electronic states", "method": {"name": "r²SCAN, with Löwdin's projections of the states", "program": "our DFT code", "known_error": "In our tests on 61 crystals, our DFT code and VASP agreed within 0.05 eV on a centre and 1 point on a share nine times in ten, but another choice of orbitals often changes a share by 10 to 60% of itself, and typically moves a centre by 0.1 eV, or by 0.3 for an early metal's d and 0.7 for a metal's p."}, "notes": ["Our DFT code projects the states on free atoms' orbitals, made orthogonal by Löwdin's method, and our own script averages over energy, so counts and shares are approximate.", "A shell's centre is the mean energy of the middle 80% of its filled states, over all its element's atoms, and its marks are the means around their 10% and 90% points. Its count includes its share of the bonds, so a formally empty shell has one too.", "Energies are from the Fermi level, and states are counted down to −12 eV. A shell may have gaps between its marks, so its centre is a mean and needn't be a level. Weight in a distant band can pull a mark far out, and the centre too.", "Densities of states are of both spins, and are converged to about 5%, except beside narrow peaks and in dips. Those at the Fermi level are averaged over about 0.1 eV, so beside a steep edge they take in its tail.", "The rest of the states lies in shells that aren't named, such as most elements' outer s, or in no orbital, as between the atoms. Most metals' empty p shells aren't projected on, so their neighbours' counts and shares take in part of that weight.", "The remaining notes are on the crystal's structure and ground state.", "r²SCAN can give a metal moments that are too large, or that the real one lacks, and can choose the wrong order."], "values": {"filled_shells": {"Fe 3d": {"electrons_per_atom": 6.7, "centre_eV": -2.84, "lower_mark_eV": -4.9, "upper_mark_eV": -1.1}, "Co 3d": {"electrons_per_atom": 7.8, "centre_eV": -2.63, "lower_mark_eV": -4.7, "upper_mark_eV": -1.2}}, "states_at_the_fermi_level_per_eV_per_atom": 0.24, "mean_states_per_eV_per_atom_in_ranges_from_the_fermi_level": {"−1.5 to 0 eV": 0.95, "−0.3 to 0 eV": 0.41, "0 to 0.3 eV": 0.18, "0 to 1.5 eV": 0.68}, "shares_at_the_fermi_level_percent": {"Fe 3d": 45, "Co 3d": 24, "the rest": 31}, "states_at_the_fermi_level_per_eV_per_atom_of_its_element": {"Fe 3d": 0.18, "Co 3d": 0.15}}, "structure": {"cell": {"a": 5.672}, "sites": [["Fe", "2a", 0, 0, 0], ["Fe", "8c", 0.25, 0.25, 0.25], ["Co", "6b", 0, 0.5, 0.5]], "relaxed_in": "r²SCAN", "starting_structure": "a calculated one from the Materials Project"}, "ground_state": {"method": "r²SCAN", "program": "our DFT code", "energy_above_hull_meV_per_atom": 0, "magnetic_order": "ferromagnetic"}, "notes_on_the_results": {"notes": ["Within 1.5 eV of the Fermi level the density of states, per eV and atom and averaged over about 0.1 eV, is highest (2.10) at the lower end of that range. Within 1.5 eV of the Fermi level it is lowest (0.18) at +0.15 eV."]}, "run_times": {"this_property": ["Our DFT code, r²SCAN single point with density of states (8 atoms, 9×9×9 k-mesh, 16×16×16 k-mesh for the density of states, spin-polarised): 17 s on 16 vCPUs (AMD EPYC)."]}}